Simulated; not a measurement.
{"formula": "Ti3Pt4Bi2Sb2", "space_group": "I-42m", "property": "Bader charges", "method": {"name": "r²SCAN, with Bader's analysis of the density", "program": "our DFT code", "known_error": "In our tests on over 100 crystals, our DFT code's and VASP's mean charges of an element differed by 0.01 e in the median, and by about 0.3 e at most, in perchlorates, where our DFT code's match a calculation with all the electrons."}, "notes": ["A Bader charge is not an oxidation state: in a salt it's usually smaller, and in an alloy it also counts how the atoms share the space.", "Our own script averages the atoms' charges, and gives any maximum of the density on a bond between two like atoms of a non-metal or metalloid to those atoms.", "The values leave out spin–orbit coupling."], "caution": "The crystal's structure or ground state is in some doubt; see the notes after the results.", "structure": {"cell": {"a": 6.258, "c": 12.417}, "sites": [["Ti", "2a", 0, 0, 0], ["Ti", "4d", 0, 0.5, 0.25], ["Pt", "8i", 0.2304, 0.2304, 0.1356], ["Bi", "4c", 0, 0.5, 0], ["Sb", "4e", 0, 0, 0.2688]], "relaxed_in": "r²SCAN", "starting_structure": "a calculated one from the Open Quantum Materials Database"}, "values": {"mean_charges_e": {"Ti": 1.54, "Pt": -1.42, "Bi": 0.15, "Sb": 0.39}, "mean_basin_volumes_Å3": {"Ti": 11.0, "Pt": 26.4, "Bi": 28.4, "Sb": 24.0}}, "ground_state": {"method": "r²SCAN", "program": "our DFT code", "energy_above_hull_meV_per_atom": 16, "magnetic_order": "none"}, "notes_on_the_results": {"notes": ["The remaining notes are on the crystal's structure and ground state.", "Without spin–orbit coupling, a narrow gap in r²SCAN of a compound of Sb, Te, Hg or Tl can be too wide as well as too narrow."]}, "run_times": {"this_property": ["Our DFT code, r²SCAN single point with Bader charges (11 atoms, 147 k-points): 33 s on 4 vCPUs (AMD EPYC)."]}}